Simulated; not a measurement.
{"formula": "C30H14CuF8O4", "space_group": "P-1", "property": "magnetic ground state among collinear orders", "method": {"name": "r²SCAN+rVV10", "program": "dft", "known_error": "On insulators without a U in our tests, it told rightly whether a magnet has a net moment or is an antiferromagnet in 124 of 135, missed measured ordered moments by 0.4 μB on average, and gave an order to 9 of 22 that really have none. Its competing phases and elements may have used any of our builds. Put on one zero, their energies agreed within 0.13 meV per atom in nine of ten, but about one magnetic run in fifty ended in another state."}, "notes": ["The moments are spins alone, and a site's is that within a sphere whose radius is about 0.4 of its atom's shortest bond.", "A label such as O1 counts that element's sites, in the structure's order.", "Without a U, the gap in r²SCAN+rVV10 of a compound with moments on an open d shell can be several times too narrow."], "caution": "Some of these results are doubtful; see the notes after them.", "values": {"magnetic_order": "ferromagnetic", "kind_of_order_is_decided_in_this_method": false, "net_moment_μB_per_formula_unit": 1.0, "magnetisation_T": 0.02, "site_moments_μB": {"Cu": 0.65, "O1": 0.06, "O2": 0.06}, "list_of_orders": [{"order": "spins opposed in all of the Cu–Cu pairs at 7.08 Å, none at 7.11 Å and none at 12.15 Å", "energy_meV_per_magnetic_atom": -0.1}, {"order": "spins opposed in none of the Cu–Cu pairs at 7.08 Å, all at 7.11 Å and all at 12.15 Å", "energy_meV_per_magnetic_atom": 0.0}, {"order": "spins opposed in all of the Cu–Cu pairs at 7.08 Å, none at 7.11 Å and all at 12.15 Å", "energy_meV_per_magnetic_atom": 0.0}, {"order": "spins opposed in none of the Cu–Cu pairs at 7.08 Å, all at 7.11 Å and none at 12.15 Å", "energy_meV_per_magnetic_atom": 0.0}, {"order": "parallel spins", "energy_meV_per_magnetic_atom": 0}]}, "structure": {"cell": {"a": 7.075, "b": 7.113, "c": 12.154, "alpha": 97.98, "beta": 101.33, "gamma": 96.56}, "sites": [["Cu", "1a", 0, 0, 0], ["H", "2i", 0.003, 0.3714, 0.652], ["H", "2i", 0.151, 0.3772, 0.9228], ["H", "2i", 0.2136, 0.6777, 0.8431], ["H", "2i", 0.2833, 0.7921, 0.4995], ["H", "2i", 0.3357, 0.3938, 0.6106], ["H", "2i", 0.3236, 0.9017, 0.3218], ["H", "2i", 0.4869, 0.2572, 0.2324], ["C", "2i", 0.0233, 0.3088, 0.5694], ["C", "2i", 0.0758, 0.1466, 0.3545], ["C", "2i", 0.1079, 0.8588, 0.6192], ["C", "2i", 0.1031, 0.0526, 0.2426], ["C", "2i", 0.1369, 0.7815, 0.5141], ["C", "2i", 0.2092, 0.3208, 0.5476], ["C", "2i", 0.2304, 0.2394, 0.4418], ["C", "2i", 0.2391, 0.9244, 0.2417], ["C", "2i", 0.2704, 0.823, 0.1417], ["C", "2i", 0.2797, 0.4081, 0.8888], ["C", "2i", 0.3152, 0.5746, 0.8435], ["C", "2i", 0.3901, 0.5207, 0.1961], ["C", "2i", 0.4159, 0.2831, 0.8931], ["C", "2i", 0.4167, 0.6876, 0.1502], ["C", "2i", 0.4823, 0.6128, 0.8016], ["O", "2i", -0.0032, 0.0946, 0.155], ["O", "2i", 0.1841, 0.8329, 0.041], ["F", "2i", 0.2291, 0.487, 0.2386], ["F", "2i", 0.2631, 0.9506, 0.6983], ["F", "2i", 0.3869, 0.1252, 0.9397], ["F", "2i", 0.4118, 0.2533, 0.4212]], "relaxed_in": "r²SCAN+rVV10", "starting_structure": "a measured one from the Crystallography Open Database"}, "ground_state": {"method": "r²SCAN+rVV10", "program": "dft", "energy_above_hull_meV_per_atom": 321}, "notes_on_the_results": {"notes": ["By their coarse meshes of k-points, the list's energies can be several meV off.", "The magnetic order is undecided, since the lowest states are too close to rank with confidence. One of them has opposed spins and no net moment, and the values are for another. The spins lie 7.1 Å or more apart and hardly couple, so they would be paramagnetic at all but the lowest temperatures.", "This is the lowest state found from nine collinear starts. The list's distances and energies, per Cu, are from rougher runs with fewer k-points, on the structure relaxed from parallel spins. With the full k-points, and relaxed only where that promised a gain, the best other state lies within 0.1 meV per Cu of it. The list leaves out further states, from 0.0 up."]}}